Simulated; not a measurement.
{"formula": "SrCaIr2Si2", "space_group": "P4mm", "property": "orbital make-up of the electronic states", "method": {"name": "r²SCAN, with Löwdin's projections of the states", "program": "our DFT code", "known_error": "In our tests on 61 crystals, our DFT code and VASP agreed within 0.05 eV on a centre and 1 point on a share nine times in ten, but another choice of orbitals often changes a share by 10 to 60% of itself, and typically moves a centre by 0.1 eV, or by 0.3 for an early metal's d and 0.7 for a metal's p."}, "notes": ["Our DFT code projects the states on free atoms' orbitals, made orthogonal by Löwdin's method, and our own script averages over energy, so counts and shares are approximate.", "A shell's centre is the mean energy of the middle 80% of its filled states, over all its element's atoms, and its marks are the means around their 10% and 90% points. Its count includes its share of the bonds, so a formally empty shell has one too.", "Energies are from the Fermi level, and states are counted down to −12 eV, or −17 for Si 3p. A shell may have gaps between its marks, so its centre is a mean and needn't be a level. Weight in a distant band can pull a mark far out, and the centre too.", "Densities of states are of both spins, and are converged to about 5%, except beside narrow peaks and in dips. Those at the Fermi level are averaged over about 0.1 eV, so beside a steep edge they take in its tail.", "The rest of the states lies in shells that aren't named, such as most elements' outer s, or in no orbital, as between the atoms. Most metals' empty p shells aren't projected on, so their neighbours' counts and shares take in part of that weight.", "The empty d shells of Sr and Ca are projected on for the shares, and not for the counts.", "The d shells of Sr and Ca are wide enough to take in part of the neighbours' states, so their weight at the Fermi level can be too high.", "These states are calculated without spin–orbit coupling, which would split Ir 5d."], "values": {"filled_shells": {"Ir 5d": {"electrons_per_atom": 8.2, "centre_eV": -3.54, "lower_mark_eV": -6.2, "upper_mark_eV": -1.5}, "Si 3p": {"electrons_per_atom": 3.2, "centre_eV": -3.6, "lower_mark_eV": -6.0, "upper_mark_eV": -0.9}}, "states_at_the_fermi_level_per_eV_per_atom": 0.49, "mean_states_per_eV_per_atom_in_ranges_from_the_fermi_level": {"−1.5 to 0 eV": 0.39, "−0.3 to 0 eV": 0.6, "0 to 0.3 eV": 0.38, "0 to 1.5 eV": 0.51}, "shares_at_the_fermi_level_percent": {"Sr 4d": 24, "Si 3p": 19, "Ir 5d": 18, "Ca 3d": 17, "the rest": 21}, "states_at_the_fermi_level_per_eV_per_atom_of_its_element": {"Sr 4d": 0.71, "Ca 3d": 0.51, "Ir 5d": 0.27, "Si 3p": 0.28}}, "structure": {"cell": {"a": 4.095, "c": 7.885}, "sites": [["Sr", "1a", 0, 0, 0], ["Ca", "1b", 0.5, 0.5, 0.3656], ["Ir", "2c", 0.5, 0, 0.6637], ["Si", "1a", 0, 0, 0.5027], ["Si", "1b", 0.5, 0.5, 0.822]], "relaxed_in": "r²SCAN", "starting_structure": "a calculated one from the Open Quantum Materials Database"}, "ground_state": {"method": "r²SCAN", "program": "our DFT code", "energy_above_hull_meV_per_atom": 29, "magnetic_order": "none"}, "notes_on_the_results": {"notes": ["Within 1.5 eV of the Fermi level the density of states, per eV and atom and averaged over about 0.1 eV, is highest (0.81) at the upper end of that range. Within 1.5 eV of the Fermi level it is lowest (0.20) at −0.85 eV."]}, "run_times": {"this_property": ["Our DFT code, r²SCAN single point with density of states, 2 runs (6 atoms, 405 k-points, 2,304-point k-mesh for the density of states): 46 to 48 s each on 4 vCPUs (AMD EPYC).", "Of these, the runs added for the analysis of the shells (methods run: r²SCAN) used 3.1 vCPU-minutes.", "Of these, the runs added for the analysis of the Fermi level (methods run: r²SCAN) used 3.2 vCPU-minutes.", "A calculation may also rest on runs that weren't added for it."]}}